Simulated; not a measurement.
{"defect": "C in place of Si (an antisite)", "place": "0.6 Å into the 4H-SiC from interface 2, the C face, (000-1), of 4H-SiC under Al₂O₃", "stack": "Al₂O₃ on 4H-SiC(0001)", "series": ["C on the Si site of 4H-SiC in a stack of Al₂O₃ on 4H-SiC(0001), by its depth at interface 2, the C face, (000-1), of 4H-SiC under Al₂O₃"], "model": "The clean cell has 285 atoms and is 11.1 × 11.1 Å in the plane. It repeats 12 Å of 4H-SiC and 12 Å of amorphous Al₂O₃, with no vacuum. The cell is a periodic stack of 12 Å of 4H-SiC(0001), at its own r²SCAN lattice in the plane, and 12 Å of amorphous Al₂O₃, of about 3.1 g/cm³. The channel's two faces have 13 Si–O, 7 C–Al, 6 C–O, 2 C–H and 2 Si–H bonds. The film has just enough oxygen to close every shell. The learned potentials NEP89 and PET-MAD melted the film and cooled it over about 90 ps, with restraints that kept the faces' chosen bonds, the layers and a small dipole, and kept it from crystallising. It was chosen from several such quenches for a clean gap and a weak field in the channel, in r²SCAN. r²SCAN made and undid 12 defects in it, to let it settle, and relaxed its atoms and its period. A real interface has many local structures, and this is only one model. The disorder of so small a cell leaves a built-in field of about 0.9 V/nm in the film, in HSE06, which shifts its levels with depth.", "method": "Plane-wave PAW DFT in our DFT code, with waves that fade out about a cutoff of 510 eV and end at 561, the one k-point (¼, ¼, ¼) and 0.01 eV of Gaussian smearing. The meta-GGA r²SCAN and the screened hybrid HSE06 each relaxed all the atoms, at a fixed lattice. The learned potential PET-MAD, which knows no charge, relaxed 52 starts near this site and proposed 18 forms. Rough neutral single points, and then the relaxed states' orbitals, suggested which charges could be stable with the Fermi level between about -1.6 and 3.2 eV on HSE06's scale below. No charge past ±4 was tried, nor past ±2 in a cell that differs from the clean one only by an O atom or an added H. r²SCAN relaxed the likeliest forms, and some that were built by rule, with the charge +4, +2, +1, 0, −1 or −2. In each charge that it held, it also relaxed any new form among the lowest two that another learned potential found from those forms and 32 or more distortions. That search had two rounds, whose starts and forms are counted together, repeats included. The second had more and other distortions, and handed up to twice as many forms to r²SCAN. HSE06 relaxed the lowest of them and further starts, with the charge +2, +1, 0, −1 or −2. Each charge's lowest state was then solved again, in every functional, with a free spin and a search for lower electronic states. A charge counts only if it stays at the defect. Its periodic images are removed by this study's own solution of Komsa and Pasquarello's model, with a Gaussian charge and a fitted dipole between layers of calculated permittivity, lined up at the far atoms. As a check, HSE06 relaxed each state again in a cell of twice the area, without that search. A layer's band edges are calculated apart, in the same functional on a k-mesh, and lined up by the potential at its inner atoms. They are the bulk material's, and lack a thin layer's confinement, though a monolayer's are those of the lone sheet. A crystal's have r²SCAN's shift from spin–orbit coupling, which nothing else has, and a glass's lie in the tails of its bands. No energy has vibrations or temperature.", "known_errors": "Against 10 measured levels of dangling bonds at Si and SiC under SiO₂, HSE06 was 0.58 eV off on average (28% of the gap). That failed our check, as it did no better between like cases than predicting no change. On Si its +1/0 levels were on average 0.31 eV too low (28%), and its 0/−1 levels 0.13 eV too high (12%). On SiC those of a C adatom over a second-layer C, which may not be the measured centre, were 2.01 eV too high (62%). On the hollow site, which was tried afterwards, its +1/0 level was 0.43 eV too low (13%), and its 0/−1 level 0.92 eV too high (28%). Against 46 measured levels of main-group defects in bulk crystals, placed in the middle of such stacks' channels, HSE06 gave a value for 43, and was 0.13 eV off on average (7% of the gap). That missed our marks, but beat predicting no change between like cases. Against 24 measured levels of transition metals placed likewise, HSE06 was 0.18 eV off on average (13% of the gap). That passed our check. Against 9 measured levels in insulators, which are less surely assigned, HSE06 gave a value for 7, and was 0.54 eV off on average (8% of the insulator's calculated gap), mostly too low. That missed our marks, but beat predicting no change between like cases. Against 36 measured valence offsets at insulators, HSE06 was 0.73 eV off on average (36% of their size), mostly too low. That missed our marks, but beat predicting no change between like cases. HSE06's isotropic hyperfine couplings were a median of 22% from 9 measured ones. That missed our marks, but beat predicting no change between like cases. This stack's HSE06 barrier for holes from 4H-SiC into amorphous Al₂O₃, at its (0001) face, is 0.25 eV (14%) under one laboratory's measurement. This stack's HSE06 barrier for electrons from 4H-SiC into amorphous Al₂O₃, at its (0001) face, is 0.89 eV (57%) under one laboratory's measurement. A 4×4 k-mesh moved r²SCAN's formation energies of seven defects by up to 0.03 eV (about 1%) in a stack on Si that is 12 Å wide, and a Si vacancy's by 0.18 eV (about 5%) in one of 11 Å. The search for forms had one round unless the method says two, and it can miss a lower one, above all in a glass. After one round, a harder search put some charge over 0.1 eV lower in r²SCAN in 18 of 70 random defects, by 0.55 eV on average (19% of those formation energies) and up to 1.3. After two, a third round did so in 8 of 50 others, by 0.47 eV on average (23% of those formation energies) and up to 1.0. A state with fewer than two unpaired electrons had our DFT code's light search for lower electronic states, and its standard one lowered none of 180 such states. In 139 defects, VASP's r²SCAN levels on the same structures differed by 0.02 eV on average (0.8% of the first layer's HSE06 gap).", "notes": ["In HSE06 these atoms have left their sites in the clean stack, by up to 2.4 Å: in charge +2, +1 and 0, C7; in charge −1, O170 and O282; in charge −2, Al270 and O282. The energies and levels of such a charge include that rearrangement.", "In charge 0 and −1 the atoms ended in different forms in HSE06 and r²SCAN, so part of their difference is one of structure.", "In HSE06's charge −1 the stack has rebonded well beyond the defect, and an atom over 5 Å away has moved by over 1 Å. Its energy and levels include that rearrangement.", "A cell of twice the area moves HSE06's energy of charge −2 by +0.18 eV, so the values aren't converged to better than that.", "In HSE06 the conduction band of amorphous Al₂O₃ reaches into the gap of 4H-SiC, to 2.98 eV, so a level or a Fermi level over that lies in that band."], "conventions": "Edges, levels and orbitals count from each functional's own valence edge of 4H-SiC, where that layer comes nearest to the defect. A formation energy has the Fermi level there, and exchanges atoms with graphite and Si. A solid element has its r²SCAN structure, a dense k-mesh, and no spin unless it's Cr, Mn, Fe, Co or Ni. Atoms keep their numbers in the clean stack. The near atoms' places count from the defect's centre, with z across the layers. Each is at its periodic image nearest that, so a bond may cross the cell's edge. An IAO charge is an atom's charge in our DFT code's intrinsic atomic orbitals. A distortion includes any shift of whole layers against each other, which so small a cell can exaggerate.", "the_site_in_the_clean_stack_in_HSE06": {"atoms": [{"atom": "Si23", "bonds_angstrom": ["C 1.887", "C 1.906", "C 1.927", "C 1.937"], "bond_angles_degrees": [104.0, 106.5, 109.0, 111.0, 112.7, 113.0], "iao_charge": 1.03}]}, "band_edges_eV": {"HSE06": {"4H-SiC": {"valence": 0.0, "conduction": 3.13}, "amorphous Al₂O₃": {"valence": -2.46, "conduction": 2.98}}, "HISS": {"4H-SiC": {"valence": 0.0, "conduction": 3.67}, "amorphous Al₂O₃": {"valence": -2.79, "conduction": 3.72}}, "TASK": {"4H-SiC": {"valence": 0.0, "conduction": 2.96}, "amorphous Al₂O₃": {"valence": -2.27, "conduction": 3.84}}, "r²SCAN": {"4H-SiC": {"valence": 0.0, "conduction": 2.6}, "amorphous Al₂O₃": {"valence": -2.02, "conduction": 2.35}}, "G₀W₀ from HSE06, in the bulk crystal, on HSE06's scale, with no like correction to the defect's levels": {"known_error": "G₀W₀'s edges aren't shown to be better than the hybrids'. It has no vertex terms or vibrations, its gap of Si is 1.41 eV, or 26% over the 1.12 measured at room temperature, and a start from r²SCAN made seven crystals' gaps 6 to 15% narrower.", "4H-SiC": {"valence": -0.68, "conduction": 3.01}}}, "lowest held charges as the Fermi level rises through the gap of 4H-SiC": {"HSE06": ["+2", "+1", "−1", "−2"], "HISS": ["+2", "+1", "−1", "−2"], "TASK": ["+2", "−1", "−2"], "r²SCAN": ["+2", "−1", "−2"]}, "charge_transition_levels": [{"charges": "+2/+1", "eV": {"HSE06": 1.56, "HISS": 1.79, "TASK": 1.31, "r²SCAN": 1.15}, "against 4H-SiC": {"in the gap": ["HSE06", "HISS", "TASK", "r²SCAN"]}, "in_HSE06": {"both_charges_can_be_the_lowest": true, "mass_weighted_distortion_angstrom_root_u": 1.9, "from the edges of 4H-SiC, eV": {"over_valence": 1.56, "under_conduction": 1.58}, "from the edges of amorphous Al₂O₃, eV": {"over_valence": 4.02, "under_conduction": 1.42}, "at the fixed atoms of charge +2": {"vertical_level_eV": 2.28, "relaxation_energy_eV": 0.72}, "at the fixed atoms of charge +1": {"vertical_level_eV": 0.51, "relaxation_energy_eV": 1.04}, "eV in a cell of twice the area": 1.53}}, {"charges": "+2/−1", "eV": {"HSE06": 1.56, "HISS": 1.92, "TASK": 1.12, "r²SCAN": 1.06}, "against 4H-SiC": {"in the gap": ["HSE06", "HISS", "TASK", "r²SCAN"]}}, {"charges": "+1/0", "eV": {"HSE06": 1.74, "HISS": 2.09, "TASK": 1.52, "r²SCAN": 1.42}, "against 4H-SiC": {"in the gap": ["HSE06", "HISS", "TASK", "r²SCAN"]}, "in_HSE06": {"both_charges_can_be_the_lowest": false, "mass_weighted_distortion_angstrom_root_u": 4.1, "that without the shift of the whole 4H-SiC against the rest": 3.3, "note": "The two charges differ in their bonds, so the distortion and any relaxation energy include that rebonding, which may have a barrier.", "from the edges of 4H-SiC, eV": {"over_valence": 1.74, "under_conduction": 1.4}, "from the edges of amorphous Al₂O₃, eV": {"over_valence": 4.2, "under_conduction": 1.24}, "at the fixed atoms of charge +1": {"vertical_level_eV": 3.01, "relaxation_energy_eV": 1.27}, "at the fixed atoms of charge 0": {"vertical_level_eV": 0.74, "relaxation_energy_eV": 1.0}, "eV in a cell of twice the area": 1.77}}, {"charges": "+1/−1", "eV": {"HSE06": 1.57, "HISS": 1.99, "TASK": 1.03, "r²SCAN": 1.02}, "against 4H-SiC": {"in the gap": ["HSE06", "HISS", "TASK", "r²SCAN"]}, "in_HSE06": {"both_charges_can_be_the_lowest": true, "mass_weighted_distortion_angstrom_root_u": 21.2, "note": "The two charges differ in their bonds, so the distortion and any relaxation energy include that rebonding, which may have a barrier.", "from the edges of 4H-SiC, eV": {"over_valence": 1.57, "under_conduction": 1.57}, "from the edges of amorphous Al₂O₃, eV": {"over_valence": 4.03, "under_conduction": 1.41}, "eV in a cell of twice the area": 1.63}}, {"charges": "0/−1", "eV": {"HSE06": 1.4, "HISS": 1.89, "TASK": 0.54, "r²SCAN": 0.62}, "against 4H-SiC": {"in the gap": ["HSE06", "HISS", "TASK", "r²SCAN"]}, "in_HSE06": {"both_charges_can_be_the_lowest": false, "mass_weighted_distortion_angstrom_root_u": 22.2, "note": "The two charges differ in their bonds, so the distortion and any relaxation energy include that rebonding, which may have a barrier.", "from the edges of 4H-SiC, eV": {"over_valence": 1.4, "under_conduction": 1.74}, "from the edges of amorphous Al₂O₃, eV": {"over_valence": 3.86, "under_conduction": 1.58}, "eV in a cell of twice the area": 1.5}}, {"charges": "−1/−2", "eV": {"HSE06": 2.63, "HISS": 3.0, "TASK": 2.7, "r²SCAN": 2.48}, "against 4H-SiC": {"in the gap": ["HSE06", "HISS", "TASK", "r²SCAN"]}, "in_HSE06": {"both_charges_can_be_the_lowest": true, "mass_weighted_distortion_angstrom_root_u": 18.8, "note": "The two charges differ in their bonds, so the distortion and any relaxation energy include that rebonding, which may have a barrier.", "from the edges of 4H-SiC, eV": {"over_valence": 2.63, "under_conduction": 0.5}, "from the edges of amorphous Al₂O₃, eV": {"over_valence": 5.09, "under_conduction": 0.35}, "at the fixed atoms of charge −1": {"vertical_level_eV": 2.84, "relaxation_energy_eV": 0.21}, "eV in a cell of twice the area": 2.73}}], "U = E(q+1) + E(q−1) − 2E(q), in eV, by q": {"+1": {"HSE06": 0.18, "HISS": 0.3, "TASK": 0.21, "r²SCAN": 0.27}, "0": {"HSE06": -0.34, "HISS": -0.21, "TASK": -0.98, "r²SCAN": -0.79}, "−1": {"HSE06": 1.23, "HISS": 1.12, "TASK": 2.16, "r²SCAN": 1.86}}, "charge_states": [{"charge": "+2", "formation_energy_eV": {"HSE06": 0.85, "HISS": 0.52, "r²SCAN": 1.65}, "in_HSE06": {"net_spin_moment_mu_B": 0, "atoms": [{"atom": "C286", "bonds_angstrom": {"C7": 1.294, "C6": 1.333}, "bond_angles_degrees": [156.2], "iao_charge": 0.1}, {"atom": "C7", "bonds_angstrom": {"C286": 1.294, "C38": 1.534, "C11": 1.553}, "bond_angles_degrees": [106.8, 118.7, 132.2], "iao_charge": -0.03, "iao_charge_in_the_clean_stack": -0.56}, {"atom": "Si19", "bonds_angstrom": {"O170": 1.807, "C4": 1.825, "C3": 1.895, "C34": 1.914}, "bond_angles_degrees": [95.8, 101.5, 113.2, 114.1, 114.7, 118.3], "iao_charge": 1.19, "iao_charge_in_the_clean_stack": 1.04}, {"atom": "Si24", "bonds_angstrom": {"O170": 1.759, "C12": 1.838, "C39": 1.855, "C8": 1.897}, "bond_angles_degrees": [91.8, 109.1, 109.5, 110.8, 114.5, 119.9], "iao_charge": 1.21, "iao_charge_in_the_clean_stack": 1.03}, {"atom": "O170", "bonds_angstrom": {"Si24": 1.759, "Si19": 1.807, "Al207": 2.098}, "bond_angles_degrees": [104.2, 115.1, 117.5], "iao_charge": -0.81, "iao_charge_in_the_clean_stack": -0.65}], "new_bonds_angstrom": {"C6–C286": 1.33, "C7–C11": 1.55, "C7–C38": 1.53, "C7–C286": 1.29, "Si19–O170": 1.81, "Si24–O170": 1.76, "Al176–O282": 2.08}, "broken_bonds_angstrom": {"C7–Si19": 3.71, "C7–Si24": 3.39, "C7–O170": 3.1}, "largest_move_of_a_host_atom_angstrom": {"within 5 Å": 2.41, "beyond": 0.58}, "localised_orbitals": [{"eV": 2.11, "spin": "both", "filling": 0.0, "share_on_the_near_atoms": 0.76, "largest_shares": {"C286": 0.35, "C6": 0.12, "Si18": 0.06, "C11": 0.06}}], "included_correction_for_periodic_images_eV": 0.43, "near_atoms_angstrom": {"C286": [-0.29, -0.14, 0.5], "C7": [0.35, 0.71, 1.24], "C6": [-0.61, -1.34, 0.02], "C11": [1.6, 1.16, 0.43], "Al246": [1.65, 0.93, -1.57], "Si22": [0.8, -2.34, 0.87], "O198": [1.29, -0.69, -2.42], "C38": [0.01, 0.79, 2.74], "Si18": [-2.33, -1.44, 0.98], "Al214": [-1.24, -1.96, -1.77], "O206": [0.33, 1.94, -2.16], "C10": [2.45, -1.75, 0.22], "Si26": [2.9, -0.07, 0.97], "O170": [-1.83, 2.51, -0.01], "O236": [-1.63, -0.58, -2.74], "Al270": [-0.81, 0.95, -3.15], "C3": [-3.53, -0.16, 0.31], "Si19": [-3.21, 1.65, 0.78], "Si24": [-1.04, 3.78, 0.91], "C12": [0.64, 4.08, 0.22], "C34": [-3.06, 1.52, 2.69], "Al207": [-2.29, 3.41, -1.85], "C39": [-0.98, 3.69, 2.76], "C4": [-4.51, 2.79, 0.2], "C8": [-2.34, 5.06, 0.39]}}, "change of HSE06's formation energy in a cell of twice the area, eV": -0.03, "higher_forms_without_the_electronic_search": {"r²SCAN": [{"eV_higher": 0.37, "net_spin_moment_mu_B": 0, "new_bonds_angstrom": {"C6–C286": 1.54, "C7–C38": 1.35, "C7–C286": 1.29, "C11–C286": 1.58, "Si19–O170": 1.81, "Si24–O170": 1.75, "Al176–O282": 2.1}, "broken_bonds_angstrom": {"C7–Si19": 3.36, "C7–Si24": 3.32, "C7–O170": 3.02}}, {"eV_higher": 0.84, "net_spin_moment_mu_B": 0, "new_bonds_angstrom": {"C6–C7": 1.58, "C7–C11": 1.28, "C7–C38": 1.58, "C11–C286": 1.33, "Si19–O170": 1.83, "Si24–O170": 1.74, "Si26–C286": 1.9, "Si27–C286": 1.92, "Al176–O282": 2.12, "Al246–C286": 1.96}, "broken_bonds_angstrom": {"C7–Si19": 3.37, "C7–Si24": 3.7, "C7–O170": 3.09, "C11–Si26": 2.5, "C11–Si27": 2.56, "C11–Al246": 2.62}}, {"eV_higher": 2.27, "net_spin_moment_mu_B": 0, "new_bonds_angstrom": {"C6–C286": 1.53, "C11–C286": 1.51, "C38–C286": 1.55}}, {"eV_higher": 3.11, "net_spin_moment_mu_B": 0, "new_bonds_angstrom": {"C7–C286": 1.5, "C11–C286": 1.54, "C38–C286": 1.56, "O170–Al244": 2.24, "Al176–O282": 2.14}}, {"eV_higher": 4.14, "net_spin_moment_mu_B": 0, "new_bonds_angstrom": {"C6–C38": 1.32, "C7–C286": 1.59, "C11–C286": 1.57, "C38–C286": 1.28}, "broken_bonds_angstrom": {"C38–Si50": 3.64, "C38–Si53": 3.68, "C38–Si54": 4.24}}]}}, {"charge": "+1", "formation_energy_eV": {"HSE06": 2.4, "HISS": 2.31, "r²SCAN": 2.79}, "in_HSE06": {"net_spin_moment_mu_B": 1, "atoms": [{"atom": "C286", "bonds_angstrom": {"C7": 1.32, "C6": 1.407}, "bond_angles_degrees": [140.5], "iao_charge": -0.09}, {"atom": "C7", "bonds_angstrom": {"C286": 1.32, "C11": 1.546, "C38": 1.562}, "bond_angles_degrees": [103.0, 127.1, 127.9], "iao_charge": -0.06, "iao_charge_in_the_clean_stack": -0.56}, {"atom": "Si19", "bonds_angstrom": {"O170": 1.815, "C4": 1.829, "C3": 1.891, "C34": 1.915}, "bond_angles_degrees": [94.9, 101.3, 113.9, 114.2, 114.3, 119.1], "iao_charge": 1.19, "iao_charge_in_the_clean_stack": 1.04}, {"atom": "Si24", "bonds_angstrom": {"O170": 1.762, "C12": 1.837, "C39": 1.857, "C8": 1.896}, "bond_angles_degrees": [91.2, 108.8, 110.3, 110.7, 114.6, 120.1], "iao_charge": 1.21, "iao_charge_in_the_clean_stack": 1.03}, {"atom": "O170", "bonds_angstrom": {"Si24": 1.762, "Si19": 1.815, "Al207": 2.058}, "bond_angles_degrees": [105.1, 115.4, 117.5], "iao_charge": -0.81, "iao_charge_in_the_clean_stack": -0.65}], "new_bonds_angstrom": {"C6–C286": 1.41, "C7–C11": 1.55, "C7–C38": 1.56, "C7–C286": 1.32, "Si19–O170": 1.81, "Si24–O170": 1.76, "Al176–O282": 2.08}, "broken_bonds_angstrom": {"C7–Si19": 3.71, "C7–Si24": 3.37, "C7–O170": 3.08}, "largest_move_of_a_host_atom_angstrom": {"within 5 Å": 2.38, "beyond": 0.6}, "hirshfeld_spins": {"C286": 0.47, "C6": 0.09}, "hyperfine_couplings_MHz": [{"atom": "C286", "isotope": "C-13", "isotropic": 204.2, "principal_values": [143.9, 158.1, 310.7]}, {"atom": "C11", "isotope": "C-13", "isotropic": 60.6, "principal_values": [51.9, 53.0, 77.0]}, {"atom": "Si18", "isotope": "Si-29", "isotropic": -59.8, "principal_values": [-74.1, -53.3, -52.0]}, {"atom": "C6", "isotope": "C-13", "isotropic": 27.1, "principal_values": [17.9, 20.1, 43.2]}], "localised_orbitals": [{"eV": 0.09, "spin": "down", "filling": 1.0, "share_on_the_near_atoms": 0.64, "largest_shares": {"C7": 0.14, "C286": 0.14, "C6": 0.09, "C11": 0.08}}, {"eV": 0.73, "spin": "up", "filling": 1.0, "share_on_the_near_atoms": 0.78, "largest_shares": {"C286": 0.33, "C6": 0.11, "C11": 0.09, "C7": 0.07}}, {"eV": 2.91, "spin": "down", "filling": 0.0, "share_on_the_near_atoms": 0.72, "largest_shares": {"C286": 0.34, "C6": 0.07}}], "included_correction_for_periodic_images_eV": 0.1, "near_atoms_angstrom": {"C286": [-0.16, -0.04, 0.22], "C7": [0.38, 0.73, 1.15], "C6": [-0.67, -1.34, 0.05], "C11": [1.67, 1.24, 0.47], "Al246": [1.61, 0.91, -1.5], "Si22": [0.75, -2.29, 0.86], "C38": [0.02, 0.77, 2.67], "O198": [1.29, -0.7, -2.43], "Si18": [-2.28, -1.46, 0.97], "Al214": [-1.21, -1.97, -1.73], "O206": [0.34, 1.95, -2.17], "C10": [2.43, -1.72, 0.23], "Si26": [2.91, -0.04, 0.97], "O170": [-1.83, 2.52, -0.02], "O236": [-1.64, -0.6, -2.75], "Al270": [-0.8, 0.93, -3.11], "C3": [-3.52, -0.17, 0.32], "Si19": [-3.2, 1.64, 0.78], "Si24": [-1.03, 3.79, 0.91], "C12": [0.65, 4.1, 0.23], "C34": [-3.05, 1.52, 2.68], "Al207": [-2.29, 3.4, -1.83], "C39": [-0.98, 3.69, 2.76], "C4": [-4.5, 2.79, 0.19], "C8": [-2.33, 5.06, 0.39]}}, "change of HSE06's formation energy in a cell of twice the area, eV": -0.05, "higher_forms_without_the_electronic_search": {"r²SCAN": [{"eV_higher": 0.05, "net_spin_moment_mu_B": 1, "new_bonds_angstrom": {"C6–C286": 1.41, "C7–C11": 1.55, "C7–C38": 1.55, "C7–C286": 1.33, "Si19–O170": 1.82, "Si24–O170": 1.77, "Al176–O282": 2.09}, "broken_bonds_angstrom": {"C7–Si19": 3.64, "C7–Si24": 3.36, "C7–O170": 3.08}}, {"eV_higher": 0.17, "net_spin_moment_mu_B": 1, "new_bonds_angstrom": {"C6–C286": 1.56, "C7–C38": 1.43, "C7–C286": 1.33, "C11–C286": 1.55, "Si19–O170": 1.84, "Si24–O170": 1.75, "Al176–O282": 2.09}, "broken_bonds_angstrom": {"C7–Si19": 3.04, "C7–Si24": 3.3, "C7–O170": 2.91}}, {"eV_higher": 0.92, "net_spin_moment_mu_B": 1, "new_bonds_angstrom": {"C6–C7": 1.57, "C7–C38": 1.6, "C7–C286": 1.31, "C11–C286": 1.4, "Si19–O170": 1.84, "Si24–O170": 1.75, "Al176–O282": 2.13}, "broken_bonds_angstrom": {"C7–Si19": 3.36, "C7–Si24": 3.69, "C7–O170": 3.08}}, {"eV_higher": 1.46, "net_spin_moment_mu_B": 1, "new_bonds_angstrom": {"C7–C286": 1.5, "C11–C286": 1.54, "C38–C286": 1.55, "O170–Al244": 2.24, "Al176–O282": 2.15}}, {"eV_higher": 1.5, "net_spin_moment_mu_B": 1, "new_bonds_angstrom": {"C6–C286": 1.56, "C11–C286": 1.53, "C38–C286": 1.58}}, {"eV_higher": 1.96, "net_spin_moment_mu_B": 1, "new_bonds_angstrom": {"C6–C286": 1.52, "C7–C286": 1.69, "C11–C286": 1.51}}, {"eV_higher": 2.09, "net_spin_moment_mu_B": 1, "new_bonds_angstrom": {"C6–C286": 1.57, "C7–C286": 1.53, "C38–C286": 1.59}}, {"eV_higher": 2.66, "net_spin_moment_mu_B": 1, "new_bonds_angstrom": {"C6–C286": 1.62, "C7–Al207": 2.23, "C11–C286": 1.6, "C38–C286": 1.71, "O170–C286": 1.55, "Al176–O282": 2.14}, "broken_bonds_angstrom": {"O170–Al207": 3.09}}]}}, {"charge": "0", "formation_energy_eV": {"HSE06": 4.14, "HISS": 4.4, "r²SCAN": 4.21}, "in_HSE06": {"net_spin_moment_mu_B": 0, "atoms": [{"atom": "C286", "bonds_angstrom": {"C7": 1.364, "C6": 1.457, "Al246": 2.072}, "bond_angles_degrees": [95.5, 126.6, 131.5], "iao_charge": -0.31}, {"atom": "C7", "bonds_angstrom": {"C286": 1.364, "C11": 1.535, "C38": 1.596}, "bond_angles_degrees": [101.8, 122.7, 133.4], "iao_charge": -0.08, "iao_charge_in_the_clean_stack": -0.56}, {"atom": "Si19", "bonds_angstrom": {"O170": 1.815, "C4": 1.829, "C3": 1.888, "C34": 1.917}, "bond_angles_degrees": [94.6, 101.1, 113.9, 114.1, 114.4, 119.5], "iao_charge": 1.19, "iao_charge_in_the_clean_stack": 1.04}, {"atom": "Si24", "bonds_angstrom": {"O170": 1.765, "C12": 1.833, "C39": 1.858, "C8": 1.897}, "bond_angles_degrees": [91.0, 108.5, 110.6, 110.9, 114.7, 120.0], "iao_charge": 1.21, "iao_charge_in_the_clean_stack": 1.03}, {"atom": "O170", "bonds_angstrom": {"Si24": 1.765, "Si19": 1.815, "Al207": 2.044}, "bond_angles_degrees": [105.7, 114.8, 117.7], "iao_charge": -0.81, "iao_charge_in_the_clean_stack": -0.65}, {"atom": "O154", "bonds_angstrom": {"Si139": 1.64, "Al221": 1.814}, "bond_angles_degrees": [128.0], "iao_charge": -0.87, "iao_charge_in_the_clean_stack": -0.85}, {"atom": "Al274", "bonds_angstrom": {"O199": 1.818, "O189": 1.842, "O257": 1.852, "O153": 1.871}, "bond_angles_degrees": [81.4, 93.3, 101.6, 104.7, 108.1, 149.1], "iao_charge": 1.37, "iao_charge_in_the_clean_stack": 1.34}, {"atom": "O159", "bonds_angstrom": {"Si144": 1.628, "Al197": 1.804}, "bond_angles_degrees": [127.0], "iao_charge": -0.89, "iao_charge_in_the_clean_stack": -0.86}], "new_bonds_angstrom": {"C6–C286": 1.46, "C7–C11": 1.53, "C7–C38": 1.6, "C7–C286": 1.36, "Si19–O170": 1.81, "Si24–O170": 1.77, "O156–Al248": 2.1, "Al176–O282": 2.08, "Al197–O278": 2.15, "Al246–C286": 2.07}, "broken_bonds_angstrom": {"C7–Si19": 3.73, "C7–Si24": 3.38, "C7–O170": 3.08, "O154–Al274": 2.41, "O159–Al221": 2.63, "Al197–O238": 2.32}, "largest_move_of_a_host_atom_angstrom": {"within 5 Å": 2.39, "beyond": 0.65}, "localised_orbitals": [{"eV": 0.61, "spin": "both", "filling": 1.0, "share_on_the_near_atoms": 0.76, "largest_shares": {"C286": 0.23, "C11": 0.16, "C6": 0.11, "C7": 0.06}}, {"eV": 0.97, "spin": "both", "filling": 1.0, "share_on_the_near_atoms": 0.74, "largest_shares": {"C286": 0.23, "C7": 0.16, "C11": 0.09, "C6": 0.07}}], "included_correction_for_periodic_images_eV": 0.0, "near_atoms_angstrom": {"C286": [0.0, 0.0, 0.0], "C7": [0.42, 0.74, 1.06], "C6": [-0.67, -1.29, 0.05], "Al246": [1.38, 0.78, -1.34], "C11": [1.74, 1.32, 0.54], "Si22": [0.73, -2.23, 0.84], "C38": [0.02, 0.77, 2.61], "Si18": [-2.24, -1.43, 0.96], "Al214": [-1.17, -1.96, -1.72], "O198": [1.23, -0.81, -2.48], "O206": [0.33, 1.96, -2.2], "C10": [2.44, -1.69, 0.22], "Si26": [2.93, 0.01, 0.96], "O170": [-1.83, 2.54, -0.03], "O236": [-1.66, -0.61, -2.75], "Al270": [-0.81, 0.92, -3.1], "C3": [-3.51, -0.15, 0.32], "Si19": [-3.19, 1.65, 0.77], "Si24": [-1.01, 3.8, 0.9], "C12": [0.66, 4.13, 0.23], "C34": [-3.05, 1.54, 2.68], "Al207": [-2.3, 3.4, -1.82], "C39": [-0.97, 3.71, 2.76], "C4": [-4.48, 2.81, 0.19], "C8": [-2.33, 5.08, 0.39], "O257": [-1.17, -1.58, -9.46], "O199": [-2.31, 1.09, -9.5], "O189": [-3.84, -1.43, -9.22], "Al274": [-2.54, -0.57, -10.2], "Al221": [-3.24, 2.6, -10.52], "Si139": [-3.09, 1.48, 10.97], "Si144": [-0.93, 3.75, 10.98], "O153": [-2.28, -1.77, -11.62], "Al197": [-0.74, 5.18, -10.77], "O154": [-3.29, 1.19, -11.66], "O159": [-1.14, 3.67, -11.68]}}, "change of HSE06's formation energy in a cell of twice the area, eV": -0.02, "higher_forms_without_the_electronic_search": {"HSE06": [{"eV_higher": 0.14, "net_spin_moment_mu_B": 0, "new_bonds_angstrom": {"C6–C286": 1.56, "C7–Si18": 2.08, "C7–C38": 1.49, "C7–C286": 1.35, "C11–C286": 1.55, "Si19–O170": 1.84, "Si24–O170": 1.75, "Al176–O282": 2.09}, "broken_bonds_angstrom": {"C7–Si19": 2.96, "C7–Si24": 3.5, "C7–O170": 2.97}}], "r²SCAN": [{"eV_higher": 0.09, "net_spin_moment_mu_B": 0, "new_bonds_angstrom": {"C6–C286": 1.57, "C7–Si18": 2.09, "C7–C38": 1.5, "C7–C286": 1.35, "C11–C286": 1.55, "Si19–O170": 1.84, "Si24–O170": 1.75, "Al176–O282": 2.09}, "broken_bonds_angstrom": {"C7–Si19": 2.94, "C7–Si24": 3.48, "C7–O170": 2.96}}, {"eV_higher": 0.13, "net_spin_moment_mu_B": 0, "new_bonds_angstrom": {"C6–C286": 1.53, "C7–C38": 1.72, "C7–C286": 1.48, "C11–C286": 1.52, "Si24–O170": 1.75, "O170–Al244": 2.01, "Al176–O282": 2.22, "O178–Al251": 2.17}, "broken_bonds_angstrom": {"C7–O170": 2.54}}, {"eV_higher": 0.19, "net_spin_moment_mu_B": 0, "new_bonds_angstrom": {"C6–C7": 1.48, "C7–Si18": 1.89, "C7–C286": 1.35, "C11–C286": 1.56, "Si19–O170": 1.83, "Si24–O170": 1.77, "C38–C286": 1.56, "Al176–O282": 2.1}, "broken_bonds_angstrom": {"C7–Si19": 2.99, "C7–Si24": 3.87, "C7–O170": 2.96}}, {"eV_higher": 0.22, "net_spin_moment_mu_B": 0, "new_bonds_angstrom": {"C6–C286": 1.74, "C7–C286": 1.67, "C11–C286": 1.66, "C38–C286": 1.73, "Al176–O282": 2.24, "O178–Al251": 2.23}}, {"eV_higher": 1.31, "net_spin_moment_mu_B": 0, "new_bonds_angstrom": {"C6–C286": 1.62, "C7–Al207": 2.18, "C11–C286": 1.61, "C38–C286": 1.82, "O170–C286": 1.45, "Al176–O282": 2.12}, "broken_bonds_angstrom": {"O170–Al207": 3.1}}]}}, {"charge": "−1", "formation_energy_eV": {"HSE06": 5.54, "HISS": 6.29, "r²SCAN": 4.84}, "in_HSE06": {"net_spin_moment_mu_B": 1, "atoms": [{"atom": "C286", "bonds_angstrom": {"C7": 1.583, "C11": 1.658, "C6": 1.679, "C38": 1.705}, "bond_angles_degrees": [102.1, 108.9, 109.4, 110.0, 112.7, 113.4], "iao_charge": 0.1}, {"atom": "C7", "bonds_angstrom": {"C286": 1.583, "Si24": 1.914, "Si19": 1.916}, "bond_angles_degrees": [106.9, 121.0, 122.5], "iao_charge": -0.53, "iao_charge_in_the_clean_stack": -0.56}, {"atom": "O170", "bonds_angstrom": {"Al207": 1.83, "Al183": 1.898, "Al270": 1.945}, "bond_angles_degrees": [89.1, 96.7, 117.8], "iao_charge": -0.87, "iao_charge_in_the_clean_stack": -0.65}, {"atom": "O178", "bonds_angstrom": {"Al207": 1.727, "Al249": 1.81, "Al251": 1.828}, "bond_angles_degrees": [100.5, 124.9, 131.1], "iao_charge": -0.91, "iao_charge_in_the_clean_stack": -0.9}, {"atom": "Al183", "bonds_angstrom": {"O282": 1.773, "O276": 1.836, "O252": 1.838, "O170": 1.898, "O212": 2.056}, "iao_charge": 1.32, "iao_charge_in_the_clean_stack": 1.34}, {"atom": "Al207", "bonds_angstrom": {"O178": 1.727, "O170": 1.83, "O237": 1.849, "O212": 1.948, "O171": 2.006}, "iao_charge": 1.32, "iao_charge_in_the_clean_stack": 1.28}, {"atom": "O282", "bonds_angstrom": {"Al183": 1.773, "Al270": 1.841, "Al254": 1.892}, "bond_angles_degrees": [96.5, 100.5, 162.1], "iao_charge": -0.92, "iao_charge_in_the_clean_stack": -0.93}], "new_bonds_angstrom": {"C6–C286": 1.68, "C7–C286": 1.58, "C11–C286": 1.66, "C38–C286": 1.71, "O170–Al183": 1.9, "O170–Al270": 1.94, "O178–Al251": 1.83, "Al207–O212": 1.95, "Al254–O282": 1.89}, "broken_bonds_angstrom": {"C7–O170": 3.74, "O178–Al183": 3.3, "Al207–O282": 3.38}, "largest_move_of_a_host_atom_angstrom": {"within 5 Å": 2.06, "beyond": 1.6}, "hirshfeld_spins": {"C7": 0.62}, "hyperfine_couplings_MHz": [{"atom": "C7", "isotope": "C-13", "isotropic": 111.8, "principal_values": [43.0, 44.7, 247.8]}, {"atom": "C38", "isotope": "C-13", "isotropic": 49.8, "principal_values": [44.8, 44.8, 59.8]}, {"atom": "Si24", "isotope": "Si-29", "isotropic": 32.8, "principal_values": [31.2, 32.0, 35.1]}, {"atom": "Si19", "isotope": "Si-29", "isotropic": 30.7, "principal_values": [29.3, 29.7, 33.0]}], "localised_orbitals": [{"eV": 2.79, "spin": "down", "filling": 0.0, "share_on_the_near_atoms": 0.73, "largest_shares": {"C7": 0.5}}], "included_correction_for_periodic_images_eV": 0.0, "near_atoms_angstrom": {"C6": [-0.54, -0.88, 0.36], "C286": [-0.14, 0.65, 0.91], "C11": [1.37, 1.06, 0.36], "C7": [-1.25, 1.73, 0.57], "Al246": [1.5, 0.95, -1.64], "Al214": [-0.97, -1.54, -1.6], "Si22": [0.73, -2.21, 0.92], "C38": [-0.13, 0.67, 2.62], "O198": [1.28, -0.78, -2.34], "Si18": [-2.22, -1.43, 1.06], "Si26": [2.78, -0.08, 0.95], "C10": [2.44, -1.8, 0.29], "O206": [0.27, 2.05, -2.3], "O236": [-1.66, -0.28, -2.68], "Si19": [-3.11, 1.43, 0.9], "C3": [-3.61, -0.31, 0.42], "Al270": [-0.91, 1.21, -3.49], "Si24": [-0.93, 3.6, 0.86], "O170": [-2.52, 2.15, -2.92], "Al207": [-2.4, 3.95, -2.65], "O237": [-0.63, 4.42, -2.93], "O282": [-1.38, 1.9, -5.13], "O276": [-3.47, 0.44, -4.61], "O171": [-2.13, 5.35, -1.23], "Al249": [-5.13, 2.74, -1.7], "Al183": [-3.07, 2.23, -4.73], "O178": [-4.06, 4.11, -2.2], "Al254": [0.31, 1.92, -5.98], "O212": [-2.46, 4.19, -4.58], "O252": [-4.45, 3.12, -5.56], "Al251": [-5.31, 5.36, -2.66]}}, "change of HSE06's formation energy in a cell of twice the area, eV": 0.08, "higher_forms_without_the_electronic_search": {"HSE06": [{"eV_higher": 0.07, "net_spin_moment_mu_B": 1, "new_bonds_angstrom": {"C6–C286": 1.6, "C7–C286": 1.41, "C11–C286": 1.59, "O170–Al176": 2.28, "O170–Al183": 1.9, "O170–Al270": 1.95, "O178–Al251": 1.83, "Al207–O212": 1.95, "Al254–O282": 1.89}, "broken_bonds_angstrom": {"C7–O170": 3.68, "O178–Al183": 3.3, "Al207–O282": 3.38}}], "r²SCAN": [{"eV_higher": 0.07, "net_spin_moment_mu_B": 1, "new_bonds_angstrom": {"C6–C286": 1.69, "C7–C286": 1.58, "C11–C286": 1.67, "C38–C286": 1.73, "O170–Al183": 1.9, "O170–Al270": 1.94, "O178–Al251": 1.83, "Al207–O212": 1.95, "Al254–O282": 1.9}, "broken_bonds_angstrom": {"C7–O170": 3.72, "O178–Al183": 3.29, "Al207–O282": 3.39}}, {"eV_higher": 0.46, "net_spin_moment_mu_B": 1, "new_bonds_angstrom": {"C6–C286": 1.52, "C7–Al207": 2.09, "C11–C286": 1.51, "C38–C286": 1.57, "O170–Al176": 2.03, "O170–Al183": 1.9, "O170–Al270": 1.96, "O178–Al251": 1.85, "Al254–O282": 1.87}, "broken_bonds_angstrom": {"C7–O170": 2.93, "O178–Al183": 3.22, "Al207–O282": 3.78}}, {"eV_higher": 1.39, "net_spin_moment_mu_B": 1, "new_bonds_angstrom": {"C6–C286": 1.6, "C7–C286": 1.39, "C11–C286": 1.62, "Si24–O170": 1.79, "O170–Al244": 1.88}, "broken_bonds_angstrom": {"C7–O170": 2.36}}, {"eV_higher": 1.49, "net_spin_moment_mu_B": 1, "new_bonds_angstrom": {"C6–C286": 1.57, "C7–C38": 1.71, "C7–C286": 1.5, "C11–C286": 1.58, "Si24–O170": 1.75, "O170–Al244": 1.98, "Al176–O282": 2.22, "O178–Al251": 2.22}, "broken_bonds_angstrom": {"C7–O170": 2.57}}, {"eV_higher": 1.53, "net_spin_moment_mu_B": 1, "new_bonds_angstrom": {"C6–C286": 1.57, "C7–C38": 1.69, "C7–C286": 1.52, "C11–C286": 1.59, "Si24–O170": 1.86, "O170–Al270": 1.82, "Al176–O282": 2.21, "O178–Al251": 1.87}, "broken_bonds_angstrom": {"C7–O170": 2.54, "O178–Al183": 2.85, "O220–Al270": 3.54}}, {"eV_higher": 2.3, "net_spin_moment_mu_B": 1, "new_bonds_angstrom": {"C6–C286": 1.6, "C7–C286": 1.58, "C11–C286": 1.6}}, {"eV_higher": 2.67, "net_spin_moment_mu_B": 1, "new_bonds_angstrom": {"C7–C286": 1.59, "C11–C286": 1.57, "C38–C286": 1.59}}, {"eV_higher": 3.02, "net_spin_moment_mu_B": 1, "new_bonds_angstrom": {"C6–C286": 1.67, "C7–C286": 1.65, "C11–C286": 1.7, "O170–Al270": 1.82, "Al270–C286": 2.3}, "broken_bonds_angstrom": {"O220–Al270": 3.11}}]}}, {"charge": "−2", "formation_energy_eV": {"HSE06": 8.17, "HISS": 9.29, "r²SCAN": 7.32}, "in_HSE06": {"net_spin_moment_mu_B": 0, "atoms": [{"atom": "C286", "bonds_angstrom": {"C7": 1.571, "C6": 1.651, "C38": 1.671, "C11": 1.69}, "bond_angles_degrees": [107.8, 108.7, 109.1, 109.7, 110.3, 111.2], "iao_charge": 0.11}, {"atom": "C7", "bonds_angstrom": {"C286": 1.571, "Si19": 1.892, "Si24": 1.988, "Al270": 2.049}, "bond_angles_degrees": [96.9, 99.9, 103.7, 110.7, 119.1, 122.7], "iao_charge": -0.8, "iao_charge_in_the_clean_stack": -0.56}, {"atom": "O170", "bonds_angstrom": {"Al207": 1.704, "Al270": 1.84, "Si24": 1.855, "Al244": 1.91}, "bond_angles_degrees": [96.6, 99.6, 101.6, 105.3, 109.7, 136.9], "iao_charge": -0.92, "iao_charge_in_the_clean_stack": -0.65}, {"atom": "O178", "bonds_angstrom": {"Al207": 1.734, "Al251": 1.836, "Al249": 1.88}, "bond_angles_degrees": [96.5, 121.8, 138.9], "iao_charge": -0.89, "iao_charge_in_the_clean_stack": -0.9}, {"atom": "Al183", "bonds_angstrom": {"O282": 1.792, "O252": 1.798, "O276": 1.799, "O212": 1.839}, "bond_angles_degrees": [83.6, 88.9, 95.2, 113.2, 140.7, 146.3], "iao_charge": 1.38, "iao_charge_in_the_clean_stack": 1.34}, {"atom": "O220", "bonds_angstrom": {"Al195": 1.714, "Al254": 1.729}, "bond_angles_degrees": [137.4], "iao_charge": -0.94, "iao_charge_in_the_clean_stack": -0.88}, {"atom": "Al270", "bonds_angstrom": {"O170": 1.84, "O206": 1.845, "O282": 1.882, "O236": 1.889, "C7": 2.049}, "iao_charge": 1.18, "iao_charge_in_the_clean_stack": 1.33}], "new_bonds_angstrom": {"C6–C286": 1.65, "C7–Al270": 2.05, "C7–C286": 1.57, "C11–C286": 1.69, "Si24–O170": 1.85, "C38–C286": 1.67, "O170–Al244": 1.91, "O170–Al270": 1.84, "Al176–O282": 2.11, "O178–Al251": 1.84}, "broken_bonds_angstrom": {"C7–O170": 2.38, "O178–Al183": 2.79, "O220–Al270": 3.92}, "largest_move_of_a_host_atom_angstrom": {"within 5 Å": 1.76, "beyond": 0.97}, "included_correction_for_periodic_images_eV": 0.33, "near_atoms_angstrom": {"C286": [-0.14, 0.59, 0.96], "C6": [-0.52, -0.92, 0.43], "C11": [1.38, 1.04, 0.38], "C7": [-1.25, 1.58, 0.43], "Al214": [-0.99, -1.52, -1.5], "Al246": [1.56, 0.96, -1.64], "Si22": [0.75, -2.22, 0.94], "Al270": [-1.29, 1.57, -1.62], "C38": [-0.12, 0.66, 2.63], "O198": [1.24, -0.72, -2.41], "Si18": [-2.23, -1.41, 1.08], "O236": [-1.73, -0.14, -2.29], "Si26": [2.78, -0.08, 0.95], "C10": [2.44, -1.79, 0.25], "O206": [0.37, 2.06, -2.27], "Si19": [-3.07, 1.43, 0.91], "C3": [-3.64, -0.29, 0.44], "Si24": [-0.99, 3.54, 0.66], "O170": [-1.31, 3.35, -1.16], "Al244": [0.44, 3.86, -1.75], "O282": [-2.65, 2.13, -2.8], "Al195": [1.21, -0.63, -4.28], "O220": [0.28, 0.57, -5.07], "Al207": [-2.29, 4.11, -2.33], "O276": [-3.29, 0.57, -4.67], "Al183": [-3.28, 2.36, -4.46], "Al249": [-5.12, 2.83, -1.76], "O178": [-4.02, 4.17, -2.47], "Al254": [0.56, 1.91, -6.13], "O212": [-2.23, 3.82, -4.83], "O252": [-4.48, 3.2, -5.5], "Al251": [-5.34, 5.43, -2.7]}}, "change of HSE06's formation energy in a cell of twice the area, eV": 0.18, "higher_forms_without_the_electronic_search": {"r²SCAN": [{"eV_higher": 0.45, "net_spin_moment_mu_B": 0, "new_bonds_angstrom": {"C6–C286": 1.63, "C7–C38": 1.7, "C7–Si50": 1.86, "C7–Si53": 1.99, "C7–Si54": 1.86, "C11–C286": 1.71, "Si19–C38": 2.16, "Si24–C38": 2.08, "Si24–O170": 1.81, "C38–C286": 1.55, "O170–Al270": 1.85, "Al176–O282": 2.1, "O178–Al251": 1.9, "Al270–C286": 2.11}, "broken_bonds_angstrom": {"C7–Si19": 3.2, "C7–Si24": 3.22, "C7–O170": 4.18, "C38–Si50": 2.78, "C38–Si53": 3.4, "C38–Si54": 2.73, "O178–Al183": 2.6, "O220–Al270": 3.71}}, {"eV_higher": 1.09, "net_spin_moment_mu_B": 0, "new_bonds_angstrom": {"C6–C286": 1.6, "C7–C11": 1.64, "C7–C38": 1.67, "C7–C286": 1.5, "Si24–O170": 1.78, "O170–Al244": 2.17, "O170–Al270": 1.91, "Al176–O282": 2.15, "O178–Al251": 1.94, "Al270–C286": 2.0}, "broken_bonds_angstrom": {"C7–Si19": 3.04, "C7–Si24": 2.36, "C7–O170": 2.82, "O178–Al183": 2.39, "O220–Al270": 3.75}}, {"eV_higher": 2.01, "net_spin_moment_mu_B": 0, "new_bonds_angstrom": {"C6–C286": 1.66, "C7–C286": 1.66, "C11–C286": 1.69, "O170–Al270": 1.82, "Al270–C286": 2.25}, "broken_bonds_angstrom": {"O220–Al270": 3.13}}, {"eV_higher": 3.38, "net_spin_moment_mu_B": 0, "new_bonds_angstrom": {"C7–C286": 1.63, "C11–C286": 1.58, "C38–C286": 1.61}}]}}], "to_add_to_HSE06's_formation_energies_eV": {"with Si from 4H-SiC that is in equilibrium with the element C": -0.55, "with C from 4H-SiC that is in equilibrium with the element Si": 0.55}, "charges_tried_and_not_held": {"r²SCAN": {"+4": "a hole lay in the stack's own filled states, wholly or in part"}}, "agreement_of_the_functionals": {"formation_energies_of_one_sign": "5 of 5"}, "run_times": ["r²SCAN relaxation in our DFT code, 51 runs (285 atoms): 49 to 767 s each on 16 vCPUs (AMD EPYC, AMD EPYC 9755, Intel Xeon).", "search of the defect's forms with the learned potential PET-MAD, 2 runs (285 atoms): 375 to 612 s each on 16 vCPUs (AMD EPYC).", "r²SCAN single point with a search for lower states in our DFT code, 10 runs (285 atoms): 80 to 463 s each on 16 vCPUs (AMD EPYC, AMD EPYC 9755, Intel Xeon, Intel Xeon 6975P-C, Intel Xeon Platinum 8124M).", "r²SCAN rough single points on the proposed forms in our DFT code, 4 runs (285 atoms): 35 to 134 s each on 16 vCPUs (AMD EPYC, Intel Xeon).", "relaxations with a learned potential, and not DFT, 10 runs (285 atoms): 8 to 28 s each on one shared H100.", "HSE06 relaxation in our DFT code, 8 runs (285 atoms): 221 to 2,251 s each on 16 vCPUs (AMD EPYC, Intel Xeon).", "HSE06 single point with a search for lower states in our DFT code (285 atoms): 33 s on one H200.", "HSE06 single point with a search for lower states in our DFT code, 10 runs (285 atoms): 434 to 1,837 s each on 32 vCPUs (AMD EPYC, Intel Xeon).", "HISS single point with a search for lower states in our DFT code, 5 runs (285 atoms): 495 to 1,184 s each on 32 vCPUs (AMD EPYC, Intel Xeon).", "HISS single point with a search for lower states in our DFT code (285 atoms): 75 s on one H200.", "TASK single point with a search for lower states in our DFT code, 6 runs (285 atoms): 85 to 302 s each on 16 vCPUs (AMD EPYC, Intel Xeon).", "HSE06 relaxation in our DFT code, 3 runs (570 atoms): 29 to 68 s each on one H100.", "HSE06 relaxation in our DFT code, 3 runs (570 atoms): 716 to 2,008 s each on 32 vCPUs (Intel Xeon)."]}